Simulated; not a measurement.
{"formula": "La2PdGa7", "space_group": "P4mm", "property": "surface energy and work function", "of": {"face": "(0 0 1)", "terminations": ["La, with Ga at 1.09 Å beneath it as cut", "Ga, with 2 Ga at 1.37 Å beneath it as cut"]}, "method": {"name": "r²SCAN on a slab", "program": "dft", "known_error": "In our r²SCAN tests, work functions were 0.2 eV too low on average and up to 0.7 (37 faces of 16 crystals), and five elements' mean surface energies within 21% of measurement; compounds' are untested."}, "notes": ["The surface stress is rough: in our test on one face of a metal, it went from 0.8 to 1.9 N/m with the mesh and the thickness.", "The cut breaks 41.6 La–Ga (3.40 to 3.52 Å) and 5.2 Ga–Ga (2.48 Å) bonds per nm², for the two new faces together.", "The slab's two sides differ, so its energy and stress are their means, and any pair of numbers is in the order of the terminations.", "The slab is bare and stoichiometric. A learned potential (PET-OMat) chose its cut and starting positions, from which r²SCAN relaxed it, with its middle held. A reconstruction may have been missed, and no other thickness was tried."], "structure": {"cell": {"a": 4.384, "c": 10.483}, "sites": [["La", "1a", 0, 0, 0], ["La", "1b", 0.5, 0.5, 0.4941], ["Pd", "1a", 0, 0, 0.3579], ["Ga", "1a", 0, 0, 0.5933], ["Ga", "1b", 0.5, 0.5, 0.1039], ["Ga", "1b", 0.5, 0.5, 0.8674], ["Ga", "2c", 0.5, 0, 0.2438], ["Ga", "2c", 0.5, 0, 0.7372]], "relaxed_in": "r²SCAN", "starting_structure": "a guess, made by putting other elements into another crystal's structure, and relaxing or resizing it with learned potentials", "slab": {"atoms": 10, "thickness_A": 10.5, "surface_cell": {"a": 4.38, "b": 4.38, "gamma": 90.0}}}, "values": {"mean_surface_energy_J_per_m2": 1.16, "work_function_eV": [2.56, 4.46], "mean_tensile_surface_stress_averaged_over_directions_N_per_m": 0.6, "outer_atoms_move_out_from_slab_middle_A": [{"La": -0.29}, {"Ga": 0.02}]}, "ground_state": {"method": "r²SCAN", "program": "dft", "energy_above_hull_meV_per_atom": 0, "magnetic_order": "none"}, "notes_on_the_results": {"notes": ["Another cut of this face gives 1.16 J/m², as the mean of its two sides."]}, "run_times": {"this_property": ["The learned potential PET-OMat, first guess at the structure, which DFT may not use (10 atoms): 9 s on 4 vCPUs (Intel Xeon).", "The learned potential PET-OMat, screening and relaxations of candidate slabs, 3 runs (at most 112 atoms): from 28 s (1 face) to 4.0 min (12 faces) on 16 vCPUs, summing to 5.0 min.", "r²SCAN relaxation in a fixed cell, 4 runs (cell with vacuum): from 9 s (10 atoms, 81 k-points, 6 steps) to 62 s (30 atoms, 36 k-points, 5 steps) on 16 vCPUs (AMD EPYC), summing to 2.4 min.", "r²SCAN single point, 7 runs: from 11 s (10 atoms, 1,183 k-points) to 2.1 min (30 atoms, 78 k-points, cell with vacuum) on 16 vCPUs, summing to 6.0 min.", "r²SCAN single point (10 atoms, 169 k-points, cell with vacuum): 66 s on 4 vCPUs (Intel Xeon).", "Together these used 3.6 vCPU-hours.", "These runs were for 4 cuts of its faces together."]}}